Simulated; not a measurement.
{"formula": "Ba2Pt4Zn3Ge", "space_group": "P-4m2", "property": "plasma frequency and Fermi velocity", "method": {"name": "r²SCAN", "program": "The DFT code and BoltzTraP2 26.3.1", "known_error": "In our tests on 28 metals, its plasma frequencies missed the measured ones by 13% in the median and were mostly too high, most of all in the magnets Fe and FeSn, at 1.7 and 2.6 times the measured."}, "notes": ["BoltzTraP2 interpolated the bands from 654 irreducible k-points. The sums over the Fermi surface are at 300 K, without spin–orbit coupling. The plasma frequency is Drude's, unscreened. All electrons are taken to have one mean free path λ, which isn't calculated. Correlations that make electrons heavier are left out."], "structure": {"cell": {"a": 4.495, "c": 10.269}, "sites": [["Ba", "2g", 0, 0.5, 0.2429], ["Pt", "1a", 0, 0, 0], ["Pt", "1b", 0.5, 0.5, 0], ["Pt", "2g", 0, 0.5, 0.6164], ["Zn", "1c", 0.5, 0.5, 0.5], ["Zn", "2g", 0, 0.5, 0.874], ["Ge", "1d", 0, 0, 0.5]], "relaxed_in": "r²SCAN", "starting_structure": "a calculated one from the Alexandria database"}, "values": {"plasma_frequency_eV": 4.19, "rms_fermi_velocity_1e5_m_per_s": 5.06, "resistivity_times_mean_free_path_1e-16_ohm_m2": 15.7, "lowest_plasma_frequency_eV": 2.02, "highest_plasma_frequency_eV": 4.93, "resistivity_times_mean_free_path_along_best_axis_1e-16_ohm_m2": 11.5, "resistivity_times_mean_free_path_along_worst_axis_1e-16_ohm_m2": 58.0}, "ground_state": {"method": "r²SCAN", "program": "dft", "energy_above_hull_meV_per_atom": 94, "magnetic_order": "none"}, "notes_on_the_results": {"notes": ["The plasma frequency is 4.93 eV in the ab plane and 2.02 along c, with a root mean square of 4.19. On their own k-mesh, these sums have 0.54 states per eV and atom at the Fermi level.", "The resistivity times λ is 11.5 × 10⁻¹⁶ Ω m² in the ab plane and 58.0 along c, with a harmonic mean of 15.7."]}, "run_times": {"this_property": ["r²SCAN single point with band energies (10 atoms, 216 k-points, bands at 50 k-points): 52 s on 4 vCPUs (Intel Xeon).", "r²SCAN single point with band energies, 6 runs (10 atoms, 216 k-points): from 21 s (bands at 105 k-points) to 33 s (bands at 654 k-points) on 16 vCPUs (AMD EPYC), summing to 2.8 min.", "BoltzTraP2, band interpolation and Boltzmann transport, 4 runs (10 atoms, 8 bands): from 4 s (50 irreducible k-points) to 7 s (654 irreducible k-points) on 4 vCPUs (Intel Xeon), summing to 21 s.", "Together these used 49 vCPU-minutes."]}}